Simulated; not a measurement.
{"formula": "NiPt2Ge4", "space_group": "R-3m", "property": "relaxed structure and formation energy", "method": {"name": "r²SCAN", "program": "our DFT code", "known_error": "On alloys and other crystals with few anions or none in our tests, it missed measured formation enthalpies by 0.05 eV per atom and volumes by 1.5% on average. Its competing phases and elements may have used any of our builds. Put on one zero, their energies agreed within 0.13 meV per atom in nine of ten, but about one magnetic run in fifty ended in another state."}, "notes": ["A learned potential took the relaxation's first steps, and DFT finished it. No distortion of lower symmetry was looked for, except any that an order of spins or orbitals brings, so the crystal may be unstable against one.", "The values with spin–orbit coupling rest on a further run, with no atom moved. All the others leave it out. In our tests on six compounds, our DFT code and VASP differed by 0.01 eV per atom on average in the coupling's effect on the formation energy.", "The hull is built from a list of measured and predicted phases of these elements, in the same method. Most of those were relaxed by a learned potential and then loosely by DFT, which in a few left the potential's cell as it was.", "In our tests the cohesive energies of 22 transition metals missed by 0.4 eV per atom on average, and a compound carries its elements' errors in proportion.", "The states at the Fermi level are averaged over about 0.1 eV.", "A label such as Ge1 counts that element's sites, in the structure's order.", "The formation energy is relative to ferromagnetic fcc Ni, fcc Pt and diamond Ge.", "Our list of phases has no other structure of this formula, so none was compared."], "values": {"formation_energy_eV_per_atom": -0.291, "energy_above_hull_meV_per_atom": 75, "cohesive_energy_eV_per_atom": 4.8, "band_gap_eV": 0.0, "states_at_fermi_level_per_eV_per_atom": 0.35, "unenhanced_sommerfeld_coefficient_mJ_per_K2_per_mol_of_atoms": 0.82, "density_g_per_cm3": 10.57, "volume_Å3_per_atom": 16.6, "magnetic_order": "none", "formation_energy_with_spin_orbit_eV_per_atom": -0.28, "band_gap_with_spin_orbit_eV": 0.0, "states_at_fermi_level_with_spin_orbit_per_eV_per_atom": 0.35, "dimensions_of_bonding": 3, "is_polar": false, "nearest_neighbours_Å": {"Pt–Ge": 2.48, "Ni–Ge": 2.5}, "neighbours": {"Ni": "6 Ge at 2.50 Å and 2 Pt at 2.53 Å", "Pt": "7 Ge (3 at 2.48, 1 at 2.67 and 3 at 2.70 Å) and 1 Ni at 2.53 Å", "Ge1": "4 Pt (3 at 2.48 and 1 at 2.67 Å) and 3 Ge at 2.81 Å", "Ge2": "3 Ni at 2.50 Å and 3 Pt at 2.70 Å"}, "shortest_distances_of_other_pairs_Å": {"Ni–Ni": 3.92, "Pt–Pt": 3.92}, "lowest_mixture_of_other_formulas": [{"formula": "Pt2Ge3", "space_group": "Pnma", "share_of_atoms": 0.714, "formation_energy_eV_per_atom": -0.408, "structure_is_from": "the Materials Project"}, {"formula": "NiGe", "space_group": "Pnma", "share_of_atoms": 0.286, "formation_energy_eV_per_atom": -0.263, "structure_is_from": "the Materials Project"}], "energy_above_that_mixture_meV_per_atom": 75}, "structure": {"cell": {"a": 3.919, "c": 26.203}, "sites": [["Ni", "3a", 0, 0, 0], ["Pt", "6c", 0, 0, 0.0966], ["Ge", "6c", 0, 0, 0.1984], ["Ge", "6c", 0, 0, 0.3735]], "relaxed_in": "r²SCAN", "before_relaxation": {"source": "a calculated one from the Alexandria database", "space_group": "R-3m", "cell": {"a": 3.969, "c": 26.471}, "sites": [["Ni", "3a", 0, 0, 0], ["Pt", "6c", 0, 0, 0.0965], ["Ge", "6c", 0, 0, 0.1989], ["Ge", "6c", 0, 0, 0.3742]]}}, "notes_on_the_results": {"notes": ["No lower state came from starting with parallel or opposed spins."]}, "run_times": {"relaxation_and_ground_state": ["The learned potential PET-OMat, first guess at the structure, which DFT may not use (7 atoms): 10 s on 4 vCPUs (AMD EPYC).", "Our DFT code, r²SCAN single point, 8 runs: from 8 s (7 atoms, 338 k-points, light settings) to 35 s (14 atoms, 169 k-points, spin-polarised, light settings) on 4 vCPUs (Intel Xeon), summing to 2.2 min.", "Our DFT code, r²SCAN single point (14 atoms, 196 k-points, spin-polarised, light settings): 20 s on 16 vCPUs (Intel Xeon).", "Our DFT code, r²SCAN relaxation (7 atoms, 392 k-points, 6 steps): 28 s on 4 vCPUs (Intel Xeon).", "Our DFT code, r²SCAN relaxation (7 atoms, 800 k-points, 3 steps): 6 s on 16 vCPUs (Intel Xeon).", "Our DFT code, r²SCAN single point with band energies (7 atoms, 400 k-points, bands at 276 k-points): 10 s on 16 vCPUs (Intel Xeon).", "Our DFT code, r²SCAN single point with density of states (7 atoms, 200 k-points, 1,600-point k-mesh for the density of states): 16 s on 4 vCPUs (Intel Xeon).", "Our DFT code, r²SCAN+SOC single point with density of states (7 atoms, 200 k-points, 1,600-point k-mesh for the density of states): 9 s on 16 vCPUs (AMD EPYC).", "Together these used 24 vCPU-minutes."]}}